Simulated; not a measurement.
{"formula": "Mo3Al", "space_group": "Pm-3n", "property": "relaxed structure and ground state", "method": {"name": "revPBE", "program": "dft", "in_general": "The crystal is relaxed with density functional theory in a plane-wave PAW code, using revPBE, a GGA functional, with spin. DFT starts from a learned potential's guess (PET-MAD or PET-OMat) where that lies near the starting structure, and from the starting structure too where the guess goes far. A few collinear magnetic orders are tried wherever a moment survives, and the relaxation keeps the starting symmetry unless such an order lowers it. All this is at 0 K, for perfectly ordered crystals, without zero-point energy, spin–orbit coupling, a Hubbard U or long-range dispersion forces."}, "structure": {"cell": {"a": 4.984}, "sites": [["Mo", "6c", 0.25, 0, 0.5], ["Al", "2a", 0, 0, 0]], "relaxed_in": "revPBE", "starting_structure": "a calculated one from the Materials Project", "before_relaxation": {"space_group": "Pm-3n", "cell": {"a": 4.951}, "sites": [["Mo", "6c", 0.25, 0, 0.5], ["Al", "2a", 0, 0, 0]]}}, "values": {"volume_Å3_per_atom": 15.48, "density_g_per_cm3": 8.44, "formation_energy_eV_per_atom": -0.233, "band_gap_eV": 0.0, "magnetic_order": "none"}, "notes_on_the_results": {"notes": ["Relaxed Mo₃Al: space group Pm-3n, 8 atoms in the primitive cell, 15.48 Å³ per atom, 8.44 g/cm³", "Neighbours: Mo has 10 Mo (2 at 2.49 and 8 at 3.05 Å) and 4 Al at 2.79 Å. Al has 12 Mo at 2.79 Å [icosahedron].", "Formation energy: −0.233 eV per atom, from bcc Mo (space group Im-3m) and fcc Al (space group Fm-3m).", "Magnetism: no moments. No lower state came from starting with parallel spins.", "Band gap (revPBE): none, so it is a metal. The density of states at the Fermi level, averaged over about 0.1 eV, is 0.47 per eV per atom."]}, "run_times": {"this_calculation": ["revPBE single point, 5 runs (8 atoms): from 7 s (256 k-points, light settings) to 9 s (686 k-points) on 4 vCPUs (Intel Xeon), summing to 40 s.", "revPBE relaxation (8 atoms, 500 k-points, 5 steps): 12 s on 4 vCPUs (Intel Xeon).", "revPBE single point with band energies (8 atoms, 500 k-points, bands at 100 k-points): 17 s on 4 vCPUs (Intel Xeon).", "Together these used 4.6 vCPU-minutes."]}}